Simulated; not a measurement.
{"formula": "C18H10O3S3", "space_group": "P-1", "property": "spin–orbit splittings at the band edges", "method": {"name": "r²SCAN with spin–orbit coupling", "program": "dft", "known_error": "In our tests on 11 semiconductors with no atom heavier than tellurium, r²SCAN's split-off energies were typically 5% under the measured ones (in Carrier and Wei, arXiv:cond-mat/0403409), while its gaps are usually too narrow, and its spin splittings have had only one test against measurement (Sakano et al., arXiv:1205.3005)."}, "notes": ["The bands, and so the gap, were made self-consistent with spin–orbit coupling, with no atom moved.", "The crystal has an inversion, which with time reversal keeps every level twofold, so no band's spins are split.", "Coordinates of k are in the reciprocal axes of the conventional cell."], "caution": "The crystal's structure or ground state is in some doubt; see the notes after the results.", "values": {"r²SCAN_gap_without_the_coupling_eV": 1.25, "r²SCAN_gap_with_the_coupling_eV": 1.25, "valence_top_at": "zone-boundary point k = (0, 0.5, 0)", "conduction_bottom_at": "zone-boundary point k = (0, 0, 0.5)", "valence_spin_splitting_meV": 0, "valence_spin_splitting_coefficient_α_eV_Å": 0, "conduction_spin_splitting_meV": 0, "conduction_spin_splitting_coefficient_α_eV_Å": 0}, "structure": {"cell": {"a": 7.606, "b": 8.731, "c": 12.273, "alpha": 96.46, "beta": 96.08, "gamma": 112.85}, "sites": [["C", "2i", 0.0047, 0.1551, 0.2526], ["C", "2i", 0.1069, 0.3311, 0.4387], ["C", "2i", 0.1353, 0.3993, 0.5551], ["C", "2i", 0.1414, 0.3182, 0.2511], ["C", "2i", 0.1701, 0.645, 0.1576], ["C", "2i", 0.2072, 0.7775, 0.096], ["C", "2i", 0.201, 0.4161, 0.3588], ["C", "2i", 0.2084, 0.3627, 0.1446], ["C", "2i", 0.2218, 0.5203, 0.111], ["C", "2i", 0.2691, 0.1648, 0.8026], ["C", "2i", 0.2863, 0.752, 0.0036], ["C", "2i", 0.2868, 0.5735, 0.59], ["C", "2i", 0.3299, 0.649, 0.7012], ["C", "2i", 0.3646, 0.5811, 0.3953], ["C", "2i", 0.3922, 0.661, 0.5127], ["C", "2i", 0.4263, 0.1006, 0.3425], ["C", "2i", 0.4733, 0.8108, 0.7348], ["C", "2i", 0.4658, 0.1761, 0.453], ["H", "2i", 0.1055, 0.6396, 0.2325], ["H", "2i", 0.1728, 0.8855, 0.1158], ["H", "2i", 0.1964, 0.2051, 0.7375], ["H", "2i", 0.2505, 0.5779, 0.7602], ["H", "2i", 0.3245, 0.8335, 0.9422], ["H", "2i", 0.3156, -0.0263, 0.3165], ["H", "2i", 0.3415, 0.2692, 0.8713], ["H", "2i", 0.3753, 0.1243, 0.7708], ["H", "2i", 0.3866, 0.1111, 0.5142], ["H", "2i", 0.5107, 0.8682, 0.8216], ["O", "2i", 0.0381, 0.3195, 0.6203], ["O", "2i", 0.2412, 0.2589, 0.0828], ["O", "2i", 0.4801, 0.6446, 0.3344], ["S", "2i", 0.0517, 0.8719, 0.6164], ["S", "2i", 0.0976, 0.0025, 0.8612], ["S", "2i", 0.3136, 0.5673, 0.9901]], "relaxed_in": "r²SCAN+rVV10", "starting_structure": "a measured one from the Crystallography Open Database"}, "ground_state": {"method": "r²SCAN+rVV10", "program": "dft", "energy_above_hull_meV_per_atom": 240, "magnetic_order": "none"}, "notes_on_the_results": {"notes": ["Without the coupling, neither edge is a threefold level that lies clear of the other bands, so no split-off energy is given.", "The remaining notes are on the crystal's structure and ground state.", "Its volume ends 7% smaller and its cell's a ends 8% shorter than in the measured structure from which it began. The calculation leaves out thermal and zero-point expansion.", "In our tests on crystals of molecules, so narrow a gap in r²SCAN+rVV10 was typically 25 to 40% narrower than HSE06's, which may itself be too narrow."]}, "run_times": {"this_property": ["r²SCAN single point, 2 runs (68 atoms): 16 s (18 k-points) and 51 s (60 k-points) on 16 vCPUs (Intel Xeon).", "r²SCAN single point with band energies, 2 runs (68 atoms, 18 k-points): 20 s (bands at 14 k-points) and 54 s (bands at 65 k-points) on 16 vCPUs (Intel Xeon).", "r²SCAN+SOC single point with band energies (68 atoms, 18 k-points, with a search for the band edges over many further k-points): 68 s on 16 vCPUs (Intel Xeon).", "Together these used 56 vCPU-minutes."]}}